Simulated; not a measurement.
{"formula": "UPu2S5", "space_group": "Pnma", "property": "magnetic ground state among collinear orders", "method": {"name": "r²SCAN", "program": "dft", "known_error": "On compounds of Ce, Yb and the actinides in our tests, it told rightly whether a magnet has a net moment or is an antiferromagnet in 29 of 41, and gave moments to 30 of 43 that have no magnetic order."}, "notes": ["The moments are spins alone, and a site's is that within a sphere whose radius is about 0.4 of its atom's shortest bond.", "A label such as S1 counts that element's sites, in the structure's order.", "The values with spin–orbit coupling rest on a further run, with no atom moved and the spins started along c. All the others leave it out. A small change in an actinide's spin doesn't show that the coupling matters little.", "The polarisation is averaged over about 0.1 eV.", "A partly filled 5f shell has several states in r²SCAN, and a calculation can end in one that is up to 0.1 eV per atom above the lowest, with another gap and another ranking of the magnetic orders.", "The moments on uranium and plutonium are the spins alone, without the orbital moment, which opposes the spin and is usually as large or larger. The real moments on uranium and plutonium, and their order, may be quite different, or they may vanish. With five 5f electrons plutonium's real moment is about 1 μB at most, and with six it is zero, so a larger spin here doesn't mean a larger real moment.", "The fillings of the 5f orbitals in these states weren't compared, so some of the difference between them may not be a coupling of the spins.", "r²SCAN can give a metal moments that are too large, or that the real one lacks, and can choose the wrong order."], "caution": "Some of these results are doubtful; see the notes after them.", "values": {"magnetic_order": "ferromagnetic", "kind_of_order_is_decided_in_this_method": true, "net_moment_μB_per_formula_unit": 12.0, "magnetisation_T": 0.79, "site_moments_μB": {"U": 1.82, "Pu": 4.82, "S1": -0.09, "S2": -0.09, "S3": -0.08, "S4": -0.1}, "spin_polarisation_at_fermi_level_percent": 100, "whole_band_gap_of_the_insulating_spin_eV": 2.1, "with_spin_orbit": {"sizes_of_spin_moments_μB": {"U": 1.7, "Pu": 4.63}, "net_spin_moment_μB_per_formula_unit": 11.59}, "without_it_on_the_same_k_points": {"sizes_of_spin_moments_μB": {"U": 1.82, "Pu": 4.82}, "net_spin_moment_μB_per_formula_unit": 12.0}, "list_of_orders": [{"order": "parallel spins", "energy_meV_per_magnetic_atom": 0}, {"order": "spins opposed in none of the Pu–Pu pairs at 3.99 Å, all at 4.12 Å, none at 4.16 Å, none of the Pu–U pairs at 5.36 Å, all of the Pu–Pu pairs at 5.75 Å and none at 5.78 Å", "energy_meV_per_magnetic_atom": 32}, {"order": "spins opposed in none of the Pu–Pu pairs at 3.99 Å, all at 4.12 Å, none at 4.16 Å, all of the Pu–U pairs at 5.36 Å, all of the Pu–Pu pairs at 5.75 Å and none at 5.78 Å", "energy_meV_per_magnetic_atom": 32}, {"order": "Pu opposed to U (spins opposed in none of the Pu–Pu pairs at 3.99 Å, none at 4.12 Å, none at 4.16 Å, all of the Pu–U pairs at 5.36 Å, none of the Pu–Pu pairs at 5.75 Å and none at 5.78 Å)", "energy_meV_per_magnetic_atom": 52}, {"order": "spins opposed in none of the Pu–Pu pairs at 3.99 Å, all at 4.12 Å, all at 4.16 Å, all of the Pu–U pairs at 5.36 Å, all of the Pu–Pu pairs at 5.75 Å and all at 5.78 Å", "energy_meV_per_magnetic_atom": 80}]}, "structure": {"cell": {"a": 11.801, "b": 8.042, "c": 7.437}, "sites": [["U", "4c", 0.0095, 0.25, 0.0711], ["Pu", "8d", 0.1753, 0.002, 0.528], ["S", "4c", 0.0015, 0.25, 0.4574], ["S", "4c", 0.1881, 0.25, 0.8345], ["S", "4c", 0.2856, 0.25, 0.3049], ["S", "8d", 0.0965, 0.5425, 0.1648]], "relaxed_in": "r²SCAN", "starting_structure": "a calculated one from the Materials Project"}, "ground_state": {"method": "r²SCAN", "program": "dft", "energy_above_hull_meV_per_atom": 0}, "notes_on_the_results": {"notes": ["By their coarse meshes of k-points, the list's energies can be several meV off.", "The pairs that S bridges at over 140° are Pu–S–U at 5.36 Å (146°); and Pu–S–Pu at 5.75 Å (147 to 162°) and 5.78 Å (167°).", "This is the lowest state found from 16 collinear starts. The list's distances and energies, per U or Pu atom, are from rougher runs with fewer k-points, on the structure relaxed from parallel spins. With the two compared states relaxed and with the full k-points, the best other state lies 30 meV per U or Pu atom higher. The list leaves out further states, from +32 up.", "It is a half-metal, with its gap in the minority spin. r²SCAN puts the filled 5f levels of uranium and plutonium too high and the empty ones too low, which can close a gap, and then makes its magnetic order and spin polarisation unreliable.", "Spin–orbit coupling takes the ground state's density of states at the Fermi level from 0.34 to 0.50 per eV per atom."]}}